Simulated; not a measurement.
{"formula": "NaAlH3BP2O10", "space_group": "C2/c", "property": "band gap", "method": {"name": "HSE06, without phonons or spin–orbit coupling, but for the values that name the coupling", "program": "dft"}, "values": {"band_gap_eV": 8.01, "gap_type": "direct", "valence_top_at": "Γ", "conduction_bottom_at": "Γ", "least_direct_gap_eV": 8.01, "band_gap_with_spin_orbit_eV": 8.01}, "structure": {"cell": {"a": 10.422, "b": 7.968, "c": 9.006, "beta": 117.13}, "sites": [["Na", "4e", 0, 0.1337, 0.25], ["Al", "4c", 0.25, 0.25, 0], ["H", "4d", 0.25, 0.25, 0.5], ["H", "8f", -0.0029, 0.3177, 0.9327], ["B", "4e", 0, 0.5312, 0.25], ["P", "8f", 0.2248, 0.0663, 0.6807], ["O", "8f", 0.0678, 0.3656, 0.9022], ["O", "8f", 0.1078, 0.42, 0.2424], ["O", "8f", 0.1624, 0.202, 0.543], ["O", "8f", 0.1771, 0.1092, 0.109], ["O", "8f", 0.1781, 0.098, 0.815]], "relaxed_in": "r²SCAN", "starting_structure": "a measured one from the Crystallography Open Database"}, "ground_state": {"method": "r²SCAN", "program": "dft", "energy_above_hull_meV_per_atom": 0, "band_gap_eV": 6.8, "magnetic_order": "none"}, "notes_on_the_results": {"notes": ["Spin–orbit coupling doesn't change the gap in r²SCAN on this structure, and so is taken not to change HSE06's."], "on_the_method": {"known_error": "In our tests on 19 crystals other than halides to which it gave over 6 eV, HSE06 missed the measured gap, mostly an edge of absorption, by 0.65 eV on average, and was usually too narrow."}}, "run_times": {"this_property": ["HSE06 single point with band energies (36 atoms, 16 k-points, bands at 3 k-points): 26 s on 16 vCPUs (AMD EPYC).", "r²SCAN+SOC single point with band energies (36 atoms, 32 k-points, with a search for the band edges over many further k-points): 59 s on 16 vCPUs (AMD EPYC).", "Together these used 23 vCPU-minutes.", "Of these, the runs added for a study of the band edges with spin–orbit coupling (methods run: r²SCAN+SOC) used 16 vCPU-minutes.", "A calculation may also rest on runs that weren't added for it."]}}